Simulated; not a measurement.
{"material": "Pnma CaZrO₃(010) on Fm-3m VN(100)", "what": "A dielectric film's permittivity, and the inverse capacitance of its ideal interface, calculated in r²SCAN+rVV10", "check_against_measurements": "The interface capacitance from this method failed its check against measurements, so it is only an ideal, abrupt interface's and shouldn't be taken for a real device's. On six measured capacitors it did worse than guessing, being about 60 m²/F too low for two of amorphous Al₂O₃, for which sapphire stood in, and from 7 too low to 9 too high for the others. The permittivities were far better than guessing, but also missed the bars that were set beforehand: the static one through a few crystals with soft modes, and the electronic one narrowly.", "cell": {"method": "Both lattices are from r²SCAN+rVV10 in VASP, and the electrode is strained to fit the film. This is the pair's smallest fit, whose faces needn't be those that would grow. The learned potential PET-MAD, with D3's dispersion, relaxed 32 placings and chose the endings and how the two lie. r²SCAN+rVV10 in our DFT code then relaxed the stack to 0.01 eV/Å, within any symmetry that it nearly had, and with the electrode's last 3 Å held where that potential left it. The DFT runs have no spin. It wasn't searched for unstable modes, and nothing tests whether the two would react.", "film": {"bulk_lattice_lengths_A": [5.766, 7.999, 5.572], "atoms": 70, "thickness_between_outer_atoms_A": 26.3, "plane_at_the_interface_before_relaxing": "2 Zr and 2 O"}, "electrode": {"bulk_lattice_lengths_A": [4.099, 4.099, 4.099], "atoms": 40, "thickness_between_outer_atoms_A": 8.6, "plane_at_the_interface_before_relaxing": "4 V and 4 N", "strain_in_the_plane": "−0.5% and −3.9%"}, "shortest_distance_across": "2.06 Å, from the electrode's V to the film's O"}, "definitions": "The permittivity is along the film's normal. For a film of thickness t, 1/C per area is t/(ε ε₀) plus this one interface's inverse capacitance, and a capacitor's other interface adds its own. t counts from where the film would begin if all its atoms had the density of its middle, and each Å by which that plane is moved into the film adds 11.29/ε m²/F. A negative value only means that the film acts thinner than t. The added oxide thickness is the same quantity in Å of SiO₂. The electrode's imperfect screening is included. A small part of that, the Fermi level's rise within its bands, was worked out from its levels outside the program. Here t counts from 1.00 Å above the electrode's highest atom. Our DFT code's own output counts t from the input's dielectric_boundary, midway between the two sides, and lacks that small part, so it prints another value.", "with_relaxed_ions": {"method": "r²SCAN+rVV10, on 5×5 k-points with 0.15 eV of Gaussian smearing. A charged sheet over the film draws in 3×10¹² electrons per cm², and the values come from a straight line through the potential's change in the film. The ions relax in its field, at 0 K, with the film free along its normal and in shear but clamped in its plane. Constant forces cancel those that the first relaxation left.", "program": "Our DFT code (PAW, 500 eV)", "known_error": "The permittivity was a median of 4% from measurements at room temperature, on 39 crystals, but four of the five measured above 30 came out 18 to 110% too high. The inverse capacitance failed its check, and in trials on about 40 stacks a thicker film, a tighter relaxation or an electrode's finer k-mesh moved it by up to 0.8 m²/F, but for one that then fell into another structure.", "warnings": ["Some of these results are doubtful; see the notes after them."], "errors_from_the_lines_bend_and_any_leak_alone": {"permittivity": 0.6, "inverse_capacitance_m2_per_F": 0.04}, "static_permittivity": 47.3, "inverse_interface_capacitance_m2_per_F": 0.4, "added_oxide_thickness_A": 0.1, "notes_on_the_results": {"warnings": ["The gate stack's results may be inaccurate because the permittivity varies by 1.2% near the middle of the film. Use a thicker film of one material.", "So high a permittivity rests on a soft mode, and is very sensitive to the lattice and the temperature."]}}, "with_frozen_ions": {"method": "r²SCAN+rVV10, on 5×5 k-points with 0.15 eV of Gaussian smearing. A charged sheet over the film draws in 3×10¹² electrons per cm², and the values come from a straight line through the potential's change in the film. The ions are frozen.", "program": "Our DFT code (PAW, 500 eV)", "known_error": "The permittivity was 5% too high on average, against 36 measured crystals. This inverse capacitance wasn't compared with measurements. A k-mesh twice as fine moved it by up to 0.3 m²/F on ten electrodes. VASP repeated it within 0.5 on five of the six stacks that had a value in both codes.", "errors_from_the_lines_bend_and_any_leak_alone": {"permittivity": 0.003, "inverse_capacitance_m2_per_F": 0.03}, "electronic_permittivity": 4.23, "inverse_interface_capacitance_m2_per_F": 0.5, "added_oxide_thickness_A": 0.2}, "bulk_crystal": {"method": "The dielectric response of the film's bulk crystal in r²SCAN+rVV10, along the film's normal, at 0 K and in a fixed cell", "program": "our DFT code", "known_error": "Against measurements, the electronic value was 5% too high on average (41 crystals). The static one was a median of 5% off (43), but up to 60% too high where a mode is soft, and over three times too high in rutile.", "warnings": ["Some of these results are doubtful; see the notes after them."], "pressure_at_this_lattice_GPa": -0.7, "static_permittivity": 49.4, "electronic_permittivity": 4.23, "notes_on_the_results": {"warnings": ["The static dielectric tensor may be off by 0.2% because a polar mode is soft. Rerun with .accuracy('high') and without any SCF tolerance, then compare the two tensors."]}}, "structure": {"about": "As relaxed above. The first 70 atoms are the film's.", "cell_in_the_plane_A": [[5.572, 0.0], [0.0, 5.766]], "symbols": "Ca Ca O O O O Zr Zr O O Ca Ca O O O O Zr Zr O O Ca Ca O O O O Zr Zr O O Ca Ca O O O O Zr Zr O O Ca Ca O O O O Zr Zr O O Ca Ca O O O O Zr Zr O O Ca Ca O O O O Zr Zr O O V N V N V N V N V N V N V N V N V N V N V N V N V N V N V N V N V N V N V N V N", "positions_A": "2.91 0.32 42.56; 5.43 3.21 42.56; 3.32 2.55 42.74; 5.02 5.43 42.74; 1.04 1.73 41.23; 1.73 4.62 41.23; 0.01 -0.02 40.81; 2.76 2.87 40.81; 4.52 3.92 40.38; 3.82 1.04 40.38; 2.84 5.43 38.76; 5.50 2.55 38.76; 2.18 3.09 38.77; 0.59 0.21 38.77; 3.88 1.12 37.24; 4.46 4.00 37.24; 2.78 2.85 36.78; -0.01 -0.03 36.78; 1.68 4.59 36.32; 1.08 1.70 36.32; 2.70 0.27 34.78; 0.07 3.15 34.78; 3.38 2.61 34.78; 4.95 5.49 34.78; 1.09 1.70 33.25; 1.68 4.58 33.25; -0.01 -0.03 32.79; 2.78 2.85 32.79; 4.46 4.00 32.33; 3.87 1.12 32.33; 2.85 5.43 30.79; 5.49 2.55 30.79; 2.17 3.09 30.79; 0.60 0.21 30.79; 3.87 1.12 29.26; 4.46 4.00 29.26; 2.78 2.85 28.80; -0.01 -0.03 28.80; 1.68 4.58 28.34; 1.09 1.70 28.34; 2.70 0.27 26.80; 0.07 3.15 26.80; 3.38 2.61 26.80; 4.96 5.49 26.80; 1.09 1.69 25.27; 1.68 4.58 25.27; -0.01 -0.04 24.80; 2.78 2.85 24.81; 4.46 4.00 24.35; 3.88 1.12 24.35; 2.86 5.43 22.81; 5.48 2.55 22.81; 2.16 3.09 22.81; 0.60 0.21 22.81; 3.88 1.13 21.28; 4.45 4.02 21.29; 2.77 2.84 20.83; -0.01 5.72 20.81; 1.67 4.57 20.35; 1.10 1.69 20.34; 2.69 0.24 18.80; 0.09 3.11 18.76; 3.41 2.63 18.84; 4.95 5.51 18.81; 1.28 1.54 17.31; 1.56 4.45 17.33; -0.01 0.00 16.85; 2.81 2.89 16.88; 4.39 4.11 16.45; 4.08 1.30 16.46; 4.23 1.34 6.27; 0.06 5.67 6.00; 0.05 5.66 8.07; 4.23 1.34 8.22; 4.29 1.45 10.40; -0.02 5.67 10.20; 0.16 5.67 12.24; 4.21 1.24 12.38; 4.09 1.40 14.41; 0.07 5.68 14.53; 1.45 1.34 6.27; 2.84 5.67 6.00; 2.84 5.66 8.07; 1.45 1.34 8.22; 1.41 1.23 10.42; 2.84 5.66 10.27; 2.71 5.67 12.48; 1.43 1.46 12.35; 1.49 1.29 14.22; 2.85 5.63 14.51; 4.23 4.22 6.27; 0.06 2.78 6.00; 0.05 2.78 8.07; 4.23 4.22 8.22; 4.30 4.12 10.41; 0.14 2.77 10.16; 5.45 2.78 12.19; 4.22 4.33 12.38; 4.19 4.09 14.40; 0.02 2.76 14.32; 1.45 4.22 6.27; 2.84 2.78 6.00; 2.84 2.78 8.07; 1.45 4.22 8.22; 1.39 4.30 10.41; 2.83 2.78 10.32; 2.97 2.79 12.53; 1.43 4.11 12.35; 1.47 4.30 14.22; 2.68 2.81 14.63"}, "run_times": ["structure search with the learned potential PET-MAD and D3 (110 atoms): 281 s on 16 vCPUs (AMD EPYC).", "r²SCAN+rVV10 relaxation of the stack in our DFT code (110 atoms): 1,106 s on 16 vCPUs (AMD EPYC).", "r²SCAN+rVV10 gating of the stack with frozen ions in our DFT code (110 atoms): 745 s on 16 vCPUs (AMD EPYC).", "r²SCAN+rVV10 gating of the stack with relaxed ions in our DFT code (110 atoms): 1,837 s on 32 vCPUs (AMD EPYC).", "r²SCAN+rVV10 dielectric response of the bulk crystal in our DFT code (20 atoms): 109 s on 16 vCPUs (AMD EPYC)."]}